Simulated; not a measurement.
{"formula": "Ti2Te", "space_group": "C2/m", "property": "pair of antisites", "of": {"defect": "Te and Ti on each other's sites", "charge": 0}, "method": {"name": "r²SCAN supercell, relaxed in a fixed cell", "program": "dft", "known_error": "It wasn't checked against measurement; in our tests larger cells changed it by up to 0.52 eV, and may change it by more where the two atoms aren't neighbours or leave their sites."}, "notes": ["An element's sites are numbered in the order in which the structure lists them.", "The values leave out spin–orbit coupling.", "The remaining notes are on the crystal's structure and ground state.", "r²SCAN can give a metal moments that are too large, or that the real one lacks, and can choose the wrong order."], "caution": "Some of these results are doubtful; see the notes after them.", "values": {"energy_to_exchange_two_nearby_atoms_eV": null}, "structure": {"cell": {"a": 14.3, "b": 3.676, "c": 9.449, "beta": 91.25}, "sites": [["Ti", "4i", 0.082, 0, 0.4198], ["Ti", "4i", 0.2106, 0, 0.1309], ["Ti", "4i", 0.262, 0, 0.6058], ["Ti", "4i", 0.4053, 0, 0.3632], ["Te", "4i", 0.1469, 0, 0.8537], ["Te", "4i", 0.4257, 0, 0.8036]], "relaxed_in": "r²SCAN", "starting_structure": "a calculated one from the Open Quantum Materials Database"}, "ground_state": {"method": "r²SCAN", "program": "dft", "energy_above_hull_meV_per_atom": 33, "magnetic_order": "antiferromagnetic"}, "notes_on_the_results": {"notes": ["Those differ slightly, which adds to the error of any difference between the runs, and can by itself fail a check.", "Its energy isn't settled. A pair that lies 2.71 eV above the cheapest fails a check. It changes the moments of atoms over 5.1 Å away by up to 1.4 μB, so the supercell has left the crystal's magnetic state. In a supercell of 72 atoms that repeats every 9.4 Å, the calculation gave 2.52 eV for the exchange of Te1–Ti3 (2.89 Å). The cell's net moment changed by 1.03 μB. A lone swap's energy in this crystal may be very different, so nothing here counts as a value. A learned potential (PET-OMat) gave DFT its first guess. Te1–Ti2 (2.75 Å) doesn't count, since on relaxing one of the two atoms goes back to its own site.", "The remaining notes are on the crystal's structure and ground state.", "Only estimates put some other structures of this formula higher, so one may still be lower. They rest partly on a stored DFT result in the DFT code's r²SCAN+D4, shifted by a fit to the scale of the DFT code's r²SCAN, and partly on a structure that a learned potential relaxed, and DFT didn't."]}, "run_times": {"this_property": ["The learned potential PET-OMat, relaxations of a supercell with an antisite pair, 2 runs (72 atoms): 53 s (9 defect positions) and 92 s (3 defect positions) on 16 vCPUs.", "r²SCAN relaxation in a fixed cell, 11 runs (72 atoms, 12 k-points, spin-polarised): from 5.3 min (5 steps) to 24 min (26 steps) on 16 vCPUs, summing to 2.2 h.", "r²SCAN single point, 18 runs (spin-polarised): from 28 s (24 atoms, 36 k-points) to 27 min (72 atoms, 96 k-points) on 16 vCPUs, summing to 2.4 h.", "r²SCAN relaxation in a fixed cell, with its SCF unconverged, 4 runs (72 atoms, 12 k-points, spin-polarised): from 1.7 h (3 steps) to 3.5 h (7 steps) on 16 vCPUs (Intel Xeon), summing to 9.2 h.", "r²SCAN relaxation in a fixed cell, unfinished, 2 runs (72 atoms, 12 k-points, spin-polarised): 13 h each on 32 vCPUs (Intel Xeon).", "r²SCAN relaxation in a fixed cell, 2 runs (72 atoms, 12 k-points, spin-polarised): 6.2 h (10 steps) and 6.3 h (8 steps) on 32 vCPUs (Intel Xeon).", "Together these used 1421 vCPU-hours.", "Its runs, timed or not, include those on the perfect crystal."]}}